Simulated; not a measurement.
{"formula": "Na2Mg2RuH8", "space_group": "Pbam", "property": "Bader charges", "method": {"name": "r²SCAN, with Bader's analysis of the density", "program": "our DFT code", "known_error": "In our tests on over 100 crystals, our DFT code's and VASP's mean charges of an element differed by 0.01 e in the median, and by about 0.3 e at most, in perchlorates, where our DFT code's match a calculation with all the electrons."}, "notes": ["Sites are numbered by element in the order of the structure's list, and are given only where an element's atoms differ by 0.05 e or more.", "A Bader charge is not an oxidation state: in a salt it's usually smaller, and in an alloy it also counts how the atoms share the space.", "Our own script averages the atoms' charges, and gives any maximum of the density on a bond between two like atoms of a non-metal or metalloid to those atoms.", "The remaining notes are on the crystal's structure and ground state.", "The gap in r²SCAN is typically 20 to 30% too narrow, by our tests."], "structure": {"cell": {"a": 5.337, "b": 11.005, "c": 4.619}, "sites": [["Na", "4g", 0.0016, 0.3595, 0], ["Mg", "4h", 0.041, 0.868, 0.5], ["Ru", "2a", 0, 0, 0], ["H", "4g", 0.0394, 0.847, 0], ["H", "4h", 0.1434, 0.2808, 0.5], ["H", "8i", 0.2264, 0.0137, 0.2528]], "relaxed_in": "r²SCAN", "starting_structure": "a calculated one from the Materials Cloud three-dimensional crystals database, as copied in the data set Massive Atomic Diversity"}, "values": {"mean_charges_e": {"Na": 0.85, "Mg": 1.67, "Ru": -0.19, "H": -0.61}, "charges_of_unlike_sites_e": {"H1": -0.54, "H2": -0.85, "H3": -0.52}, "mean_basin_volumes_Å3": {"Na": 9.3, "Mg": 5.9, "Ru": 18.3, "H": 10.9}}, "ground_state": {"method": "r²SCAN", "program": "our DFT code", "energy_above_hull_meV_per_atom": 0, "magnetic_order": "none"}, "run_times": {"this_property": ["Our DFT code, r²SCAN single point with Bader charges (26 atoms, 144 k-points): 6 s on 16 vCPUs (AMD EPYC)."]}}